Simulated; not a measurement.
{"formula": "SrC2O2N2", "space_group": "R3c", "property": "point defect", "of": {"defect": "La on Sr's site"}, "method": {"name": "r²SCAN supercell at one k-point, searched from several starting structures in PBEsol, corrected for its size, and set against HSE06's band edges", "program": "VASP 6.6.1, with our DFT code for the band edges and the permittivity, and pydefect 0.10.1 for the correction"}, "notes": ["Charges from +1 to −1 were calculated, in a supercell of 84 atoms whose images lie 10.8 Å apart. There, at one mean-value k-point, away from Γ, VASP relaxed ten defect structures with PBEsol, and then, with r²SCAN, the best at each charge that the defect held. A relaxation stops, often at its first step in the second functional, once it is predicted to gain under 4 meV more in the first or 8 meV in the second, and that gain is counted. One that runs out of steps may have up to 50 meV left. The size correction (after Kumagai and Oba) uses a static permittivity of 8.8 to 8.9 by axis.", "The remaining notes are on the crystal's structure and ground state.", "The gap in r²SCAN is typically 20 to 30% too narrow, by our tests."], "caution": "Some of these results are doubtful; see the notes after them.", "values": {"host_band_gap_eV": 5.38, "stable_charges": [1, 0], "further_charges_may_be_stable": true, "transition_levels": [{"charges": "+1/0", "above_valence_band_eV": null, "below_conduction_band_eV": null}], "formation_energy_with_fermi_level_at_valence_band_top_eV": {"+1": -2.37, "0": null}, "formation_energy_with_fermi_level_in_mid_gap_eV": 0.32, "growth_for_these_energies": {"chemical_potentials_from_elements_at_0_K_eV": {"La": -5.29, "Sr": -3.86}, "in_equilibrium_with": ["elemental C", "solid SrCN₂ from the Materials Project", "solid SrCO₃ from the Materials Project", "solid La₂O₂(CN₂) (structure by analogy)"]}, "unpaired_electrons": {"+1": 0, "0": 1}}, "structure": {"cell": {"a": 11.914, "c": 12.56}, "sites": [["Sr", "18b", 0.0049, 0.3573, 0], ["C", "18b", 0.1204, 0.022, 0.1416], ["C", "18b", 0.1263, 0.0423, 0.8811], ["O", "18b", 0.141, 0.4278, 0.8132], ["O", "18b", 0.1704, 0.4175, 0.5421], ["N", "18b", 0.023, 0.1247, 0.6405], ["N", "18b", 0.0442, 0.1306, 0.3827]], "relaxed_in": "r²SCAN", "starting_structure": "a measured one from the Crystallography Open Database"}, "ground_state": {"method": "r²SCAN", "program": "our DFT code", "energy_above_hull_meV_per_atom": 0, "magnetic_order": "none"}, "notes_on_the_results": {"notes": ["Aligned by the mean electrostatic potential, HSE06's valence-band top lies 0.54 eV below r²SCAN's, and its conduction-band bottom 0.39 eV above r²SCAN's, whose gap is 4.45 eV with the supercell's settings. Unless it is said below, a deep level stays put while those edges move, so its depth changes by that edge's shift.", "It isn't known whether the defect can turn negative.", "At a charge of +1, it has 6 O at 2.44 to 2.76 Å, 2 N at 2.57 Å and 1 C at 3.03 Å, where Sr had 6 O at 2.53 to 3.06 Å, 2 N at 2.60 Å and 1 C at 3.05 Å. At a charge of 0 the defect has the localised electron. 100% of its orbital is on one La. The La's 6 bonds to O, of 2.44 to 2.76 Å, lengthen by between 0.11 and 0.33 Å, and its 2 bonds to N, of 2.57 Å, lengthen by 0.11 Å.", "By these energies the crystal can't form from N₂ and O₂ at 1000 K and 1 bar (−1.03 eV for N and −1.10 eV for O), so the growth that needs the least of those gases is taken, whether or not it is the best.", "The following capture's numbers are only for information, and aren't settled, since the energy of one of its two charges isn't. At a charge of 0 the defect can capture a hole from the valence-band top, which frees 4.19 eV. The atoms then move, by 4.0 amu^½ Å in mass-weighted distance, and give 1.19 eV to phonons, so the emission peaks at 3.00 eV. Of that relaxation, 0.41 eV is the correction for the cell's size, mostly for the ions' polarisation beyond it. The motion and its forces are only those within the cell. By the forces that set off that motion, the phonons' mean energy is 66 meV, and so the Huang–Rhys factor is 18. That makes the band 0.66 eV wide at half its height in the cold, and 0.71 eV at 300 K. The two states' parabolas cross 1.9 eV up, which is the classical barrier to capture without light. Any error in HSE06's gap passes into these energies.", "Where La has a partly filled d or f shell, its levels are less sure, since r²SCAN misplaces such a shell. At a charge of −1 the extra electrons spread widely from each of the search's usual starting structures that settled in PBEsol, whose conduction band lies too low. So four distorted starting structures were relaxed again at a k-point where that band lies 0.08 eV higher. None gave a settled structure with those electrons localised in the gap. A DX centre isn't ruled out.", "At a charge of 0 the electron settles on La, whose empty 4f levels r²SCAN puts too low, so that charge's energy and levels aren't settled.", "These numbers aren't settled, and are only for information. With the Fermi level at the valence-band top, the formation energy came out at 1.81 eV at a charge of 0. A localised carrier's energy is from an orbital of the distorted cell without it, and moves with its band edge from r²SCAN to HSE06. Counted from the valence-band top, the runs put the level (+1/0) at 4.19 eV.", "With the Fermi level less than 2.37 eV above the valence-band top its energy is below zero, so it would form until it had pushed the Fermi level back.", "Only the nearest neighbours are listed, so longer bonds may be left out. HSE06 often makes so wide a gap too narrow, by a few tenths of an eV or, in the widest, by over 2 eV, so levels may lie further from one edge or both than is given, and one just inside the true gap may be missed. The edges' error also passes into the formation energies of charged states, and of those with a shallow or localised carrier."], "on_the_method": {"known_error": "Twenty donors' levels were 0.15 eV from measured ones on average, but the seven deeper than 0.1 eV were 0.4 off and the worst 1.4; formation energies were 0.5 eV off for Schottky and Frenkel pairs, nearly all in halides, and a like calculation of neutral oxygen vacancies was 0.8 eV off."}}, "run_times": {"this_property": ["Our DFT code, r²SCAN single point (42 atoms, 3×3×3 k-mesh): 23 s on 4 vCPUs (Intel Xeon 6975P-C).", "Our DFT code, HSE06 single point with band energies (42 atoms, 3×3×3 k-mesh, bands at 1 k-point): 2.4 min on 16 vCPUs (AMD EPYC).", "Our DFT code, r²SCAN single point with band energies (42 atoms, 54 k-points, bands at 4 k-points): 15 s on 16 vCPUs (AMD EPYC).", "Our DFT code, r²SCAN DFPT Γ-point phonons, permittivity and Born charges with their ground state (42 atoms, 3×3×3 k-mesh, further k-points of its own for the field's response): 3.0 min on 16 vCPUs (AMD EPYC).", "pydefect, finite-size charge corrections, 17 runs: 2 to 5 s each on 4 vCPUs, summing to 43 s.", "Its runs, timed or not, include those on the perfect crystal, and any on an element, but not those behind its hull of competing phases."]}}